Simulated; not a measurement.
{"formula": "Ca3C3Se", "space_group": "P3m1", "property": "relaxed structure and formation energy", "method": {"name": "r²SCAN", "program": "dft", "known_error": "On alloys and other crystals with few anions or none in our tests, it missed measured formation enthalpies by 0.05 eV per atom and volumes by 1.5% on average. Its competing phases and elements may have used any of our builds. Put on one zero, their energies agreed within 0.13 meV per atom in nine of ten, but about one magnetic run in fifty ended in another state."}, "notes": ["The hull is built from a list of measured and predicted phases of these elements, in the same method. Most of those were relaxed by a learned potential and then loosely by DFT, which in a few left the potential's cell as it was.", "A label such as Ca1 counts that element's sites, in the structure's order.", "The gap in r²SCAN is typically 20 to 30% too narrow, by our tests."], "structure": {"cell": {"a": 4.184, "c": 9.563}, "sites": [["Ca", "1a", 0, 0, 0], ["Ca", "1b", "1/3", "2/3", 0.3225], ["Ca", "1c", "2/3", "1/3", 0.6434], ["C", "1a", 0, 0, 0.2444], ["C", "1a", 0, 0, 0.3839], ["C", "1a", 0, 0, 0.5218], ["Se", "1b", "1/3", "2/3", 0.8465]], "relaxed_in": "r²SCAN", "before_relaxation": {"source": "a calculated one from the Open Quantum Materials Database", "space_group": "Cm", "cell": {"a": 7.226, "b": 4.228, "c": 9.566, "beta": 91.95}, "sites": [["Ca", "2a", 0, 0, 0], ["Ca", "2a", 0.3161, 0, 0.6426], ["Ca", "2a", 0.6531, 0, 0.3231], ["C", "2a", 0.3138, 0, 0.3976], ["C", "2a", 0.3217, 0, 0.2577], ["C", "2a", 0.3426, 0, 0.1203], ["Se", "2a", 0.6584, 0, 0.7956]]}}, "values": {"formation_energy_eV_per_atom": -0.731, "energy_above_hull_meV_per_atom": 133, "cohesive_energy_eV_per_atom": 5.25, "band_gap_eV": 1.63, "gap_is_direct": false, "least_direct_gap_eV": 1.83, "density_g_per_cm3": 2.69, "volume_Å3_per_atom": 20.71, "magnetic_order": "none", "dimensions_of_bonding": 3, "is_polar": true, "nearest_neighbours_Å": {"C–C": 1.32, "Ca–C": 2.34, "Ca–Se": 2.83}, "neighbours": {"Ca1": "1 C at 2.34 Å and 3 Se at 2.83 Å [CaCSe₃ tetrahedron, angles 95 to 121°]", "Ca2": "6 C (3 at 2.49 and 3 at 2.53 Å) [3 more C at 3.08 Å]", "Ca3": "3 C at 2.68 Å and 3 Se at 3.10 Å [CaC₃Se₃ octahedron, angles 85 to 103°]", "C1": "1 C at 1.33 Å and 4 Ca (1 at 2.34 and 3 at 2.53 Å)", "C2": "2 C at 1.32 and 1.33 Å (180° apart) and 3 Ca at 2.49 Å", "C3": "1 C at 1.32 Å and 3 Ca at 2.68 Å", "Se": "6 Ca (3 at 2.83 and 3 at 3.10 Å)"}, "shortest_distances_of_other_pairs_Å": {"Ca–Ca": 3.91}, "lowest_mixture_of_other_formulas": [{"formula": "Ca2C3", "space_group": "C2/m", "share_of_atoms": 0.714, "formation_energy_eV_per_atom": -0.28, "structure_is_from": "our own calculations"}, {"formula": "CaSe", "space_group": "Fm-3m", "share_of_atoms": 0.286, "formation_energy_eV_per_atom": -2.324, "structure_is_from": "the Materials Project"}], "energy_above_that_mixture_meV_per_atom": 133}, "notes_on_the_results": {"notes": ["DFT reaches this structure both by itself and after a learned potential has taken the relaxation's first steps. No distortion of lower symmetry was looked for, except any that an order of spins or orbitals brings, so the crystal may be unstable against one.", "The crystal's relaxation began in space group Cm with 7 atoms in the primitive cell, and ended within 0.03 Å of the higher symmetry of space group P3m1.", "Through its 1 C and 3 Se, Ca1 shares edges with 3 Ca, and corners with 12 Ca (Ca–C/Se–Ca 95 to 172°). Through its 6 C, Ca2 shares edges with 6 Ca, and corners with 3 Ca (Ca–C–Ca 107°). Through its 3 C and 3 Se, Ca3 shares edges with 9 Ca, and corners with 3 Ca (Ca–Se–Ca 172°).", "The formation energy is relative to fcc Ca, graphite and trigonal Se.", "Another structure of this formula, one from OQMD in space group P-6m2, lies 39 meV per atom below the crystal. That structure has a formation energy of −0.769 eV per atom and 19.0 Å³ per atom, and is listed with 7 atoms in its primitive cell. On its own mesh of k-points, that structure's gap is 1.5 eV in r²SCAN.", "No moments survive from a start with parallel spins.", "The band gap is indirect, from Γ to M. The least direct gap lies at M."]}, "run_times": {"relaxation_and_ground_state": ["The learned potential PET-MAD, first guess at the structure, which DFT may not use (7 atoms): 11 s on 4 vCPUs (AMD EPYC).", "r²SCAN single point, 2 runs (7 atoms, 64 k-points, spin-polarised): 8 s each on 4 vCPUs (AMD EPYC).", "r²SCAN relaxation, 4 runs (7 atoms): from 9 s (72 k-points, 5 steps) to 19 s (64 k-points, 8 steps) on 4 vCPUs (AMD EPYC), summing to 55 s.", "r²SCAN relaxation (7 atoms, 288 k-points, 2 steps): 7 s on 16 vCPUs (AMD EPYC).", "r²SCAN single point with band energies, 2 runs (7 atoms, 72 k-points): 9 s (bands at 18 k-points) and 14 s (bands at 125 k-points) on 4 vCPUs (AMD EPYC).", "Together these used 8.9 vCPU-minutes."]}}